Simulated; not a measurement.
{"material": "amorphous SiO₂/largely crystalline HfO₂ with an oxide layer of 50% Cs and 50% Te", "family": "dipole layers between amorphous silica and largely crystalline hafnia", "design": {"dopant": "Te", "codopant": "Cs", "share": 50}, "added_cations_1e14_per_cm2": {"Cs": 3.63, "Te": 3.63}, "method": "Learned potentials made this structure. NEP89 quenched the two films, and PET-MAD relaxed them, and then, with every mass set to 25 u, melted the middle of the stack at 5000 K, held it at 3200 K for 4.5 ps, cooled it to 1400 K in 9 ps and then to 100 K, and relaxed it. r²SCAN at 500 eV (PAW, Γ point, dipole correction) then relaxed it for up to 12 steps, towards 0.12 eV/Å. Atoms tagged 0 stayed where the potentials put them, and those tagged 2 moved as one body. The undoped stacks' and crystalline oxides' values were calculated beforehand in the DFT code, with the same PAW files. A threshold shift is the vacuum step of a blank, which is the same stack with a layer of HfO₂, less this stack's.", "check_against_measurements": "This method missed its check: for six elements, differences between mean shifts were 0.32 V off, where 0.25 was allowed and predicting no change gives 0.44. That supports a large change's direction, and not its size. The other quantities are unchecked. No measured shift was compared for Cs. No measured shift was compared for Te.", "limits": "There is no silicon channel, gate metal or fixed charge, and the layer was put at the interface by hand. The potentials have no explicit long-range electrostatics. PET-MAD's energies favour large dipoles more than r²SCAN's do, so it probably exaggerates differences between layers. The slab's free faces can set its gap. The melt's height is fixed by an assumed volume for each oxide, which the added thickness mostly repeats.", "note": "This is one small glass. Its step scatters from glass to glass by 0.6 to 1.2 V, depending on the layer, so only the mean of many is a prediction. A state's shares are as the DFT code divides it among the atoms, and another division would give other shares.", "zero_of_the_shifts": "The blank only adds HfO₂ to HfO₂, which should shift nothing, yet its vacuum step lies 0.26 ± 0.05 V from that of the stack with no layer, for an unknown cause. So the zero of these shifts is unsure by about that much, and those from the blank were mostly more negative than the measured ones.", "threshold_shift_of_all_cells_V": {"mean": -1.445, "standard_error": 0.093, "cells": 127, "mean_from_the_stack_with_no_layer": -1.183}, "r2SCAN": {"vacuum_step_hafnia_less_silica_eV": 0.327, "slab_gap_eV": 2.614, "highest_filled_state_shares": {"O": 0.9, "Si": 0.0, "Hf": 0.05, "Te": 0.0, "Cs": 0.04}, "lowest_empty_state_shares": {"O": 0.55, "Si": 0.17, "Hf": 0.02, "Te": 0.2, "Cs": 0.05}, "threshold_shift_V": -1.987, "largest_force_left_eV_per_angstrom": 0.769, "dopants": {"Cs": {"effective_coordination_number": 7.18, "oxygen_bond_angstrom": 3.161, "share_of_its_oxygens_on_Si": 0.41, "share_of_its_oxygens_on_Hf": 0.44}, "Te": {"effective_coordination_number": 2.91, "oxygen_bond_angstrom": 1.878, "share_of_its_oxygens_on_Si": 0.0, "share_of_its_oxygens_on_Hf": 0.64}}, "Si_O_Si_bridges": 48, "oxygens_on_one_Si": 0, "O_O_bonds": 0}, "structure_from_the_learned_potentials": {"cell_angstrom": [10.5, 10.5, 30.0], "elements": "O O O O O O Si O O O O Si O Si O O O O O O Si Si O O O Si O O Si Si O O Si O O O Si Si O O O Si O Si O Si O O O O O Si Si Si O O Si Si O Si O Si O Si O O O Si O O O Si O Hf Hf O O Hf O Hf Hf O O Hf O O Hf O O O O O Hf Hf Hf O O O O O O Hf O Hf O O O Hf O Hf O Hf Hf Hf O O Hf O O O O O O Hf O O O O O O O O Hf O O O Hf Hf O O Hf Hf O O O O Te O O Cs Cs Te O Te O O O O O Te Cs Cs", "tags": "011100101001001010101011100101000010110010110100011001110010010011011101122211221122222221111111222122221222111221111121211112221121122121222111111111111111111111", "positions_angstrom": [[5.513, 0.102, 5.395], [9.73, 0.693, 9.753], [0.057, 6.393, 12.014], [6.268, 7.032, 10.121], [1.048, 9.253, 6.158], [4.401, 6.578, 8.283], [4.305, 3.544, 9.486], [0.268, 1.223, 5.354], [5.751, 1.037, 12.371], [9.171, 1.807, 7.34], [7.974, 6.078, 5.226], [4.496, 2.031, 12.071], [6.774, 4.021, 6.204], [9.333, 6.546, 7.967], [9.699, 8.799, 11.018], [2.059, 8.61, 8.472], [7.828, 7.257, 15.807], [5.366, 3.629, 8.286], [9.359, 6.574, 9.61], [2.837, 3.448, 8.845], [5.136, 7.682, 9.177], [8.251, 4.642, 6.004], [4.462, 4.838, 10.466], [8.04, 6.873, 11.929], [4.566, 2.272, 10.458], [6.03, 10.327, 8.409], [4.247, 4.987, 6.241], [6.388, 0.111, 9.958], [10.263, 1.562, 8.492], [2.549, 8.766, 9.983], [8.074, 7.434, 7.413], [4.642, 2.486, 5.986], [9.298, 1.867, 5.72], [9.106, 3.44, 5.282], [8.192, 0.311, 11.804], [2.879, 0.58, 5.894], [6.636, 10.414, 11.565], [1.569, 6.132, 11.437], [4.71, 0.629, 7.868], [7.489, 8.835, 5.299], [0.384, 0.468, 12.113], [4.408, 0.924, 6.278], [1.892, 7.593, 10.861], [1.848, 0.931, 11.552], [7.22, 0.104, 7.355], [4.336, 5.073, 12.075], [5.75, 8.758, 8.172], [9.016, 5.047, 7.393], [2.831, 7.26, 6.338], [1.628, 2.41, 10.931], [2.25, 10.259, 10.514], [1.318, 0.357, 6.274], [1.547, 7.996, 7.065], [1.495, 3.498, 9.753], [2.814, 5.616, 12.382], [1.348, 4.994, 10.308], [7.268, 7.373, 5.979], [4.265, 6.544, 6.661], [6.302, 8.879, 12.034], [5.257, 3.793, 6.673], [1.049, 0.831, 7.811], [6.482, 7.284, 11.713], [5.643, 7.14, 6.019], [7.098, 10.354, 5.743], [3.135, 1.233, 12.525], [4.134, 8.504, 10.145], [0.276, 7.023, 7.347], [9.64, 10.416, 11.199], [5.465, 6.209, 12.46], [0.153, 3.074, 8.972], [8.124, 0.929, 5.082], [9.427, 7.202, 11.133], [3.842, 2.103, 18.944], [0.387, 1.897, 24.488], [0.388, 7.152, 24.486], [5.64, 3.05, 24.909], [0.37, 7.503, 19.198], [5.708, 3.514, 19.53], [9.141, 8.302, 24.911], [9.138, 9.737, 23.382], [0.383, 0.926, 20.753], [9.048, 7.329, 20.884], [2.132, 8.3, 24.912], [7.387, 7.153, 24.491], [7.387, 0.648, 22.901], [3.887, 0.648, 22.899], [2.138, 4.486, 23.389], [5.638, 8.301, 24.918], [9.138, 5.859, 24.859], [5.674, 4.748, 21.27], [7.33, 2.214, 19.195], [0.437, 2.265, 19.191], [5.537, 8.769, 19.535], [2.128, 8.646, 19.535], [7.397, 0.886, 20.758], [9.133, 4.783, 21.24], [7.391, 3.374, 23.094], [3.888, 5.899, 22.904], [0.391, 5.89, 22.906], [5.577, 9.979, 21.252], [0.389, 3.365, 23.097], [3.887, 7.15, 24.49], [5.635, 0.61, 24.856], [2.136, 9.735, 23.381], [5.547, 2.003, 20.93], [0.387, 8.614, 23.088], [2.14, 5.857, 24.86], [5.639, 4.49, 23.385], [5.394, 3.52, 17.424], [3.866, 0.816, 20.77], [0.974, 9.558, 15.098], [5.637, 9.738, 23.387], [9.141, 4.488, 23.388], [7.446, 6.065, 20.791], [3.885, 7.47, 19.276], [2.211, 2.026, 20.97], [2.048, 3.519, 19.568], [2.11, 7.235, 21.022], [2.136, 3.047, 24.917], [5.697, 8.528, 17.341], [3.888, 3.373, 23.1], [9.127, 1.974, 20.926], [2.089, 4.742, 21.264], [3.896, 6.11, 20.783], [2.348, 3.56, 17.335], [9.136, 0.607, 24.855], [3.888, 8.621, 23.101], [0.387, 0.641, 22.903], [9.124, 3.498, 17.366], [9.159, 9.985, 21.207], [7.386, 5.9, 22.907], [0.442, 10.008, 19.334], [9.247, 8.826, 19.44], [9.138, 3.049, 24.914], [5.636, 5.859, 24.859], [8.676, 9.944, 14.611], [7.388, 1.904, 24.484], [0.329, 6.145, 20.777], [7.387, 8.622, 23.1], [2.136, 0.605, 24.853], [3.886, 1.9, 24.485], [9.128, 3.428, 19.246], [2.187, 9.964, 21.236], [9.259, 9.249, 17.304], [7.352, 9.905, 19.345], [3.877, 4.642, 19.427], [9.522, 8.634, 15.556], [4.593, 3.562, 12.723], [3.896, 9.965, 19.261], [0.508, 5.691, 16.669], [0.084, 1.916, 15.744], [3.843, 2.472, 17.034], [7.533, 7.344, 18.823], [6.608, 6.888, 17.191], [0.413, 4.783, 19.298], [7.334, 4.755, 19.279], [5.761, 7.26, 20.886], [2.109, 8.375, 17.391], [2.464, 0.684, 16.868], [2.632, 9.517, 16.039], [7.852, 3.762, 10.224], [7.116, 0.921, 16.671]]}, "structure_after_r2SCAN": {"cell_angstrom": [10.5, 10.5, 30.0], "elements": "O O O O O O Si O O O O Si O Si O O O O O O Si Si O O O Si O O Si Si O O Si O O O Si Si O O O Si O Si O Si O O O O O Si Si Si O O Si Si O Si O Si O Si O O O Si O O O Si O Hf Hf O O Hf O Hf Hf O O Hf O O Hf O O O O O Hf Hf Hf O O O O O O Hf O Hf O O O Hf O Hf O Hf Hf Hf O O Hf O O O O O O Hf O O O O O O O O Hf O O O Hf Hf O O Hf Hf O O O O Te O O Cs Cs Te O Te O O O O O Te Cs Cs", "tags": "011100101001001010101011100101000010110010110100011001110010010011011101122211221122222221111111222122221222111221111121211112221121122121222111111111111111111111", "positions_angstrom": [[5.513, 0.102, 5.395], [9.781, 0.724, 9.793], [0.049, 6.383, 11.924], [6.225, 7.055, 10.117], [1.048, 9.253, 6.158], [4.401, 6.578, 8.283], [4.321, 3.553, 9.494], [0.268, 1.223, 5.354], [5.779, 1.041, 12.358], [9.171, 1.807, 7.34], [7.974, 6.078, 5.226], [4.506, 2.033, 12.071], [6.774, 4.021, 6.204], [9.333, 6.546, 7.967], [9.701, 8.801, 10.615], [2.059, 8.61, 8.472], [8.563, 6.546, 14.473], [5.366, 3.629, 8.286], [9.39, 6.524, 9.57], [2.837, 3.448, 8.845], [5.112, 7.7, 9.185], [8.251, 4.642, 6.004], [4.434, 4.854, 10.465], [8.046, 6.813, 11.776], [4.578, 2.278, 10.457], [6.03, 10.327, 8.409], [4.247, 4.987, 6.241], [6.371, 0.084, 9.95], [10.263, 1.562, 8.492], [2.539, 8.795, 9.987], [8.074, 7.434, 7.413], [4.642, 2.486, 5.986], [9.298, 1.867, 5.72], [9.106, 3.44, 5.282], [8.192, 0.35, 11.759], [2.879, 0.58, 5.894], [6.649, 10.408, 11.546], [1.59, 6.154, 11.415], [4.71, 0.629, 7.868], [7.489, 8.835, 5.299], [0.388, 0.517, 12.104], [4.408, 0.924, 6.278], [1.902, 7.572, 10.782], [1.846, 0.949, 11.54], [7.22, 0.104, 7.355], [4.339, 5.082, 12.072], [5.75, 8.758, 8.172], [9.016, 5.047, 7.393], [2.831, 7.26, 6.338], [1.627, 2.45, 10.945], [2.233, 10.284, 10.485], [1.318, 0.357, 6.274], [1.547, 7.996, 7.065], [1.49, 3.502, 9.734], [2.816, 5.632, 12.39], [1.378, 4.994, 10.305], [7.268, 7.373, 5.979], [4.265, 6.544, 6.661], [6.341, 8.877, 12.039], [5.257, 3.793, 6.673], [1.049, 0.831, 7.811], [6.505, 7.278, 11.698], [5.643, 7.14, 6.019], [7.098, 10.354, 5.743], [3.142, 1.252, 12.487], [4.124, 8.551, 10.132], [0.276, 7.023, 7.347], [9.662, 10.316, 11.254], [5.489, 6.205, 12.458], [0.172, 3.082, 8.93], [8.124, 0.929, 5.082], [9.437, 7.253, 11.049], [4.599, 1.428, 17.507], [0.959, 1.202, 23.173], [0.96, 6.457, 23.171], [6.212, 2.355, 23.595], [0.932, 6.836, 17.877], [6.291, 2.841, 18.261], [9.713, 7.606, 23.596], [9.71, 9.042, 22.067], [0.961, 0.24, 19.458], [9.643, 6.663, 19.649], [2.704, 7.604, 23.597], [7.959, 6.458, 23.176], [7.959, -0.047, 21.587], [4.458, -0.048, 21.585], [2.709, 3.791, 22.074], [6.21, 7.606, 23.604], [9.71, 5.164, 23.545], [6.255, 4.083, 19.94], [7.873, 1.498, 17.854], [1.018, 1.608, 17.916], [6.04, 8.118, 18.186], [2.683, 7.981, 18.203], [7.958, 0.177, 19.437], [9.727, 4.083, 19.889], [7.963, 2.679, 21.78], [4.459, 5.204, 21.589], [0.962, 5.195, 21.592], [6.146, 9.284, 19.905], [0.961, 2.67, 21.782], [4.459, 6.455, 23.176], [6.206, -0.085, 23.541], [2.708, 9.04, 22.066], [6.117, 1.328, 19.641], [0.959, 7.919, 21.773], [2.712, 5.162, 23.546], [6.211, 3.795, 22.07], [6.034, 3.078, 16.067], [4.452, 0.129, 19.488], [1.829, 8.66, 13.558], [6.209, 9.043, 22.072], [9.713, 3.793, 22.074], [8.066, 5.366, 19.517], [4.423, 6.796, 17.945], [2.84, 1.358, 19.599], [2.626, 2.882, 18.274], [2.685, 6.575, 19.694], [2.707, 2.352, 23.603], [6.424, 7.654, 16.061], [4.46, 2.678, 21.785], [9.678, 1.288, 19.572], [2.671, 4.087, 19.936], [4.466, 5.437, 19.474], [2.964, 2.876, 16.04], [9.708, -0.088, 23.54], [4.46, 7.926, 21.787], [0.959, -0.055, 21.588], [9.724, 2.8, 16.032], [9.732, 9.315, 19.875], [7.958, 5.205, 21.592], [0.99, 9.375, 17.979], [9.821, 8.127, 18.191], [9.71, 2.354, 23.6], [6.208, 5.164, 23.544], [9.508, 8.93, 13.064], [7.96, 1.209, 23.169], [0.924, 5.478, 19.473], [7.958, 7.926, 21.785], [2.708, -0.09, 23.538], [4.458, 1.205, 23.17], [9.682, 2.745, 17.963], [2.739, 9.298, 19.892], [9.846, 8.777, 15.883], [7.914, 9.161, 18.006], [4.454, 3.962, 18.127], [10.312, 7.868, 14.366], [4.614, 3.572, 12.71], [4.438, 9.315, 17.921], [1.145, 4.872, 15.38], [0.988, 0.715, 15.309], [4.567, 1.986, 15.695], [8.562, 6.533, 17.34], [7.441, 6.096, 15.921], [1.007, 4.12, 17.977], [7.915, 4.068, 17.975], [6.414, 6.57, 19.406], [2.592, 7.781, 16.038], [3.81, -0.31, 14.95], [3.46, 8.426, 14.531], [8.626, 3.644, 12.802], [7.632, 0.076, 15.381]]}, "run_times": ["melt and quench of 2 cells with the learned potential PET-MAD, 64 runs (162 atoms): 2,031 to 5,428 s each on 4 vCPUs (AMD EPYC, Intel Xeon).", "r²SCAN relaxation, 127 runs (162 atoms): 138 to 1,164 s each on 16 vCPUs (AMD EPYC, Intel Xeon).", "HSE06 single point, 4 runs (162 atoms): 661 to 1,314 s each on 16 vCPUs (AMD EPYC, Intel Xeon)."]}